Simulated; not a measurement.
{"formula": "Mn3TiS6", "space_group": "R3", "property": "phonon spectrum", "method": {"name": "harmonic phonons by finite displacements in r²SCAN", "program": "The DFT code for the forces and phonopy 4.13 for the dynamical matrices, with our own scripts for the force constants, their interpolation and the sums", "known_error": "In our tests on crystals that r²SCAN makes magnetic metals, the highest optical frequency at Γ, without any longitudinal shift, was typically 4% from the measured one and at worst 19% (12 crystals), but it gave a stable ferromagnet (hcp Co) a large imaginary mode in two programs. Those tests had phonopy's usual interpolation, and not this one, which hasn't been tested against measurement. It's least sure for the softest sound waves, which it can make too stiff or too soft, and so for the displacements, above all in layers, chains or molecules."}, "notes": ["The force constants are from frozen waves at 4 distinct wavevectors, on a superlattice that is at least 12 Å across.", "The electrons are smeared by 0.15 eV, which weakens any anomaly that comes from the Fermi surface.", "The sums over the modes are given whether or not the crystal survives to each temperature, and leave out anharmonicity, thermal expansion, the electrons' part and the spins' part.", "The k-points can move a metal's low modes far: in our tests a denser mesh raised one by half in one metal, and made a large imaginary one real in another.", "An instability that the Fermi surface causes between the calculated wavevectors could be missed, as could a weak one to a uniform strain.", "The Debye temperature is that of a Debye spectrum with the same mean frequency, and can lie far from the usual one, which rests on the sound waves.", "Wavevectors q are in the reciprocal axes of the conventional cell.", "The remaining notes are on the crystal's structure and ground state.", "Without a U, r²SCAN can turn an insulating sulfide or selenide with moments into a metal, as r²SCAN did GaV₄S₈ in our tests, though most such metals had no gap in HSE06 either.", "r²SCAN can give a metal moments that are too large, or that the real one lacks, and can choose the wrong order."], "caution": "Some of these results are doubtful; see the notes after them.", "values": {"has_imaginary_modes": false, "highest_frequency_cm-1": 337, "optical_frequencies_at_gamma_cm-1": [104, 118, 118, 130, 148, 148, 152, 152, 166, 186, 186, 213, 213, 218, 224, 232, 233, 233, 263, 263, 272, 272, 279, 294, 321, 328, 328], "frequencies_at_zone_boundary_cm-1": {"q = (0, 1/2, 1)": [72, 88, 96, 106, 112, 116, 119, 122, 153, 160, 162, 171, 181, 188, 197, 201, 211, 216, 224, 233, 243, 268, 270, 272, 278, 287, 299, 309, 317, 326], "q = (1/2, 0, 1/2)": [82, 85, 89, 95, 112, 118, 135, 142, 156, 166, 171, 178, 181, 184, 191, 193, 204, 216, 233, 247, 251, 260, 264, 276, 278, 288, 299, 303, 314, 337], "q = (0, 0, 3/2)": [83, 83, 91, 91, 107, 129, 150, 150, 153, 168, 168, 168, 190, 190, 192, 201, 208, 208, 233, 233, 249, 252, 252, 282, 298, 298, 300, 306, 306, 324]}, "dispersion_cm-1": {"(ζ, 0, 0)": {"ζ = 0": [0, 0, 0, 104, 118, 118, 130, 148, 148, 152, 152, 166, 186, 186, 213, 213, 218, 224, 232, 233, 233, 263, 263, 272, 272, 279, 294, 321, 328, 328], "ζ = 3/4*": [71, 74, 102, 109, 115, 122, 126, 143, 144, 160, 164, 175, 185, 188, 193, 203, 212, 220, 231, 235, 247, 256, 264, 272, 283, 291, 301, 303, 316, 330], "ζ = 3/2": [72, 88, 96, 106, 112, 116, 119, 122, 153, 160, 162, 171, 181, 188, 197, 201, 211, 216, 224, 233, 243, 268, 270, 272, 278, 287, 299, 309, 317, 326]}, "(ζ, ζ, 0)": {"ζ = 0": [0, 0, 0, 104, 118, 118, 130, 148, 148, 152, 152, 166, 186, 186, 213, 213, 218, 224, 232, 233, 233, 263, 263, 272, 272, 279, 294, 321, 328, 328], "ζ = 1/3*": [81, 89, 93, 101, 107, 121, 123, 134, 149, 160, 169, 174, 186, 190, 196, 200, 210, 216, 225, 238, 246, 261, 271, 275, 279, 289, 294, 302, 316, 332], "ζ = 1/2": [72, 88, 96, 106, 112, 116, 119, 122, 153, 160, 162, 171, 181, 188, 197, 201, 211, 216, 224, 233, 243, 268, 270, 272, 278, 287, 299, 309, 317, 326]}, "(0, 0, ζ)": {"ζ = 0": [0, 0, 0, 104, 118, 118, 130, 148, 148, 152, 152, 166, 186, 186, 213, 213, 218, 224, 232, 233, 233, 263, 263, 272, 272, 279, 294, 321, 328, 328], "ζ = 3/4*": [44, 46, 87, 107, 115, 122, 131, 136, 139, 165, 172, 175, 184, 184, 206, 213, 214, 217, 227, 235, 242, 254, 260, 278, 282, 284, 294, 319, 323, 323], "ζ = 3/2": [83, 83, 91, 91, 107, 129, 150, 150, 153, 168, 168, 168, 190, 190, 192, 201, 208, 208, 233, 233, 249, 252, 252, 282, 298, 298, 300, 306, 306, 324]}}, "density_of_states": {"bin_width_cm-1": 20, "percent_of_modes": [0, 0, 1, 3, 6, 8, 7, 7, 8, 10, 9, 7, 6, 10, 8, 6, 4]}, "mean_frequency_cm-1": 200, "mean_frequency_by_element_cm-1": {"Mn": 169, "Ti": 180, "S": 220}, "debye_temperature_of_the_mean_frequency_K": 385, "widest_gap_cm-1": 0, "zero_point_energy_meV_per_atom": 37.3, "vibrational_free_energy_meV_per_atom": {"50 K": 37, "100 K": 34, "200 K": 20, "298 K": -6, "600 K": -125, "1000 K": -342}, "vibrational_entropy_J_per_K_mol_atoms": {"50 K": 2.0, "100 K": 8.1, "200 K": 20.2, "298 K": 28.9, "600 K": 45.6, "1000 K": 58.2}, "isochoric_heat_capacity_J_per_K_mol_atoms": {"50 K": 4.8, "100 K": 13.4, "200 K": 20.7, "298 K": 22.9, "600 K": 24.4, "1000 K": 24.7}, "isochoric_specific_heat_at_298_K_J_per_g_K": 0.565, "mean_on_site_force_constant_N_per_m": {"Mn": 107, "Ti": 107, "S": 101}, "rms_displacement_along_one_axis_at_298_K_Å": {"Mn": 0.093, "Ti": 0.098, "S": 0.095}, "rms_displacement_along_one_axis_at_0_K_Å": {"Mn": 0.047, "Ti": 0.049, "S": 0.053}, "rms_displacement_by_axis_at_298_K_Å": {"Mn": {"c": 0.095, "perpendicular to c": 0.092}, "Ti": {"c": 0.096, "perpendicular to c": 0.099}, "S": {"c": 0.1, "perpendicular to c": 0.092}}}, "structure": {"cell": {"a": 6.145, "c": 16.817}, "sites": [["Mn", "3a", 0, 0, 0], ["Mn", "3a", 0, 0, 0.1911], ["Mn", "3a", 0, 0, 0.495], ["Ti", "3a", 0, 0, 0.6857], ["S", "9b", -0.007, 0.3097, 0.0898], ["S", "9b", 0.015, 0.697, 0.5919]], "relaxed_in": "r²SCAN", "starting_structure": "a calculated one from the Alexandria database"}, "ground_state": {"method": "r²SCAN", "program": "dft", "energy_above_hull_meV_per_atom": 61, "magnetic_order": "ferromagnetic", "kind_of_order_is_decided_in_this_method": false}, "notes_on_the_results": {"notes": ["For the interpolation, each force constant is shared among its pair's periodic images, with weights that fall as the seventh power of their distance, and the shares are then adjusted to meet Born and Huang's conditions of rotational invariance and zero stress. That leaves the modes at the superlattice's own wavevectors as they were calculated.", "The zone's boundary is listed only where a wave doubles the cell. The softest mode there has 43% of its kinetic energy on Mn, 39% on S and 18% on Ti.", "The spectrum has no gap wider than 6 cm⁻¹.", "It's calculated as a metal, without LO–TO splitting, so if the real crystal has a gap, the top of each band of modes may be too low.", "The forces are those of its calculated ferromagnetic order at 0 K.", "The dispersion's lines are in the reciprocal axes of the conventional cell, and run from Γ up to the wave that doubles the primitive cell. A point with * is interpolated, which is least sure for the lowest branches, and can make a real mode imaginary, or an imaginary one real.", "The remaining notes are on the crystal's structure and ground state.", "The magnetic order is undecided, since the lowest states are too close to rank with confidence.", "The Mn and Ti ions lie on a symmetry axis and, by a rough count from the net moment, may have their d level partly filled, and no run started from a Jahn–Teller distortion that alternates from ion to ion. So r²SCAN could have missed a gap that needs such a distortion, or an order of the orbitals or charges."]}, "run_times": {"this_property": ["r²SCAN single point, 93 runs (spin-polarised): from 24 s (10 atoms, 8×8×8 k-mesh) to 4.4 min (20 atoms, 256 k-points) on 16 vCPUs, summing to 2.1 h.", "phonopy, phonon spectrum and thermal properties from given force constants (10 atoms): 3 s on 4 vCPUs (Intel Xeon).", "phonopy, phonon spectrum and thermal properties from given force constants (10 atoms): 3 s on 1 vCPU (Intel Xeon).", "phonopy, phonon density of states from given force constants (10 atoms): 1 s on 1 vCPU (Intel Xeon).", "phonopy, phonon dispersion from given force constants (10 atoms): 1 s on 1 vCPU (Intel Xeon).", "Together these used 34 vCPU-hours."]}}